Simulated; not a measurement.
{"formula": "Cd3P2", "space_group": "P4_2/nmc", "property": "an insulator's quasiparticle gap, as photoemission measures it", "method": {"name": "G₀W₀, starting from the crystal as relaxed in r²SCAN", "program": "dft", "settings": {"start": "r²SCAN"}, "as_run": ["G₀W₀ from r²SCAN, by the DFT code, on the structure that r²SCAN relaxed in the DFT code, with the screening's full dependence on frequency and without spin–orbit coupling or phonons."], "by_quantity": ["band gap, least direct gap: G₀W₀ from r²SCAN"], "in_general": "One step of many-body perturbation theory corrects a starting functional's band edges for screened exchange and correlation. Excitons, phonons and spin–orbit coupling, which usually lower absorption edges, are left out. Started from r²SCAN it averaged 0.1 eV above 24 simple solids' measured gaps, and started from HSE06 0.3, scattering by 0.2. From r²SCAN, shallow filled d levels left gaps too narrow, by 1.4 eV in CuCl and 0.5 in ZnO, probably partly because our basis is incomplete. The DFT code calculates the quasiparticle levels. Our own scripts extrapolate them in plane waves and k-points, interpolate the corrections onto the crystal's denser bands, and for heavy atoms may estimate spin–orbit coupling from its effect in r²SCAN.", "caveats": ["This is the tetragonal Cd₃P₂, of the Zn₃P₂ type. It has also been described as cubic."]}, "notes": ["G₀W₀ from r²SCAN, by the DFT code, on the structure that r²SCAN relaxed in the DFT code, with the screening's full dependence on frequency and without spin–orbit coupling or phonons."], "structure": {"origin_choice": 2, "cell": {"a": 8.788, "c": 12.341}, "sites": [["Cd", "8g", 0.25, 0.0398, 0.1325], ["Cd", "8g", 0.25, 0.5068, 0.3998], ["Cd", "8g", 0.25, 0.5355, 0.8511], ["P", "4c", 0.75, 0.25, 0.0073], ["P", "4d", 0.25, 0.25, 0.4906], ["P", "8f", 0.0075, 0.9925, 0.25]], "relaxed_in": "r²SCAN", "starting_structure": "a calculated one from the Materials Project"}, "values": {"band_gap_by_G₀W₀_from_r²SCAN_in_eV": 0.44, "least_direct_gap_by_G₀W₀_from_r²SCAN_in_eV": 0.44, "excess_of_the_least_direct_gap_over_the_band_gap_by_G₀W₀_from_r²SCAN_in_eV": 0}, "notes_on_the_results": {"notes": ["Band gap by G₀W₀: 0.44 eV, direct, at Γ.", "In r²SCAN, G₀W₀'s two edge states lie 0.38 eV apart. With bare exact exchange in place of r²SCAN's exchange and correlation they would lie 5.2 eV apart, so screening takes back 4.8 eV. The quasiparticles' weights Z are 0.72 at the top and 0.74 at the bottom.", "Convergence: 8 k-points, with the screening and the empty bands cut off at 100 eV, give an unconverged 0.41 eV. Extrapolating the mesh, from 4 and 8 points, changes that by −0.01 eV. Extrapolating the basis, by runs with harder PAW files and cutoffs of up to 260 eV on a coarser mesh, and by a remainder that is fitted to higher cutoffs in small cells, changes it by +0.04 eV. The numerical error is about ±0.05 eV, mostly from the basis.", "Spin–orbit coupling changes r²SCAN's gap by under 0.02 eV."], "on_the_method": {"caveats": ["The numerical error is about ±0.05 eV, mostly from the basis."], "uncertainty_of_the_calculation": {"band gap": "0.05 eV"}}}, "run_times": {"this_calculation": ["G₀W₀@r²SCAN quasiparticle energies with their ground state, 3 runs (40 atoms): from 22 s (1 k-point, 2,444 bands, 100 eV screening cutoff) to 66 s (4 k-points, 2,444 bands, 100 eV screening cutoff) on 16 vCPUs (AMD EPYC), summing to 2.0 min.", "G₀W₀@r²SCAN quasiparticle energies with their ground state, 3 runs (40 atoms): from 1.8 min (1 k-point, 4,867 bands, 165 eV screening cutoff) to 4.2 min (1 k-point, 9,354 bands, 260 eV screening cutoff) on 60 vCPUs (AMD EPYC), summing to 8.3 min.", "r²SCAN single point with band energies (40 atoms, 36 k-points, bands at 1 k-point): 11 s on 16 vCPUs (AMD EPYC).", "r²SCAN+SOC single point with band energies (40 atoms, 3×3×3 k-mesh, with a search for the band edges over many further k-points): 1.9 min on 16 vCPUs (Intel Xeon).", "Together these used 9.4 vCPU-hours."]}}